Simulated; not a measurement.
{"formula": "Mn2Rh", "space_group": "Pnma", "property": "orbital make-up of the electronic states", "method": {"name": "r²SCAN, with Löwdin's projections of the states", "program": "our DFT code", "known_error": "In our tests on 61 crystals, our DFT code and VASP agreed within 0.05 eV on a centre and 1 point on a share nine times in ten, but another choice of orbitals often changes a share by 10 to 60% of itself, and typically moves a centre by 0.1 eV, or by 0.3 for an early metal's d and 0.7 for a metal's p."}, "notes": ["Our DFT code projects the states on free atoms' orbitals, made orthogonal by Löwdin's method, and our own script averages over energy, so counts and shares are approximate.", "A shell's centre is the mean energy of the middle 80% of its filled states, over all its element's atoms, and its marks are the means around their 10% and 90% points. Its count includes its share of the bonds, so a formally empty shell has one too.", "Energies are from the Fermi level, and states are counted down to −12 eV. A shell may have gaps between its marks, so its centre is a mean and needn't be a level. Weight in a distant band can pull a mark far out, and the centre too.", "Densities of states are of both spins, and are converged to about 5%, except beside narrow peaks and in dips. Those at the Fermi level are averaged over about 0.1 eV, so beside a steep edge they take in its tail.", "The rest of the states lies in shells that aren't named, such as most elements' outer s, or in no orbital, as between the atoms. Most metals' empty p shells aren't projected on, so their neighbours' counts and shares take in part of that weight.", "The remaining notes are on the crystal's structure and ground state.", "r²SCAN can give a metal moments that are too large, or that the real one lacks, and can choose the wrong order.", "r²SCAN's large moments on Mn made several metals' volumes over 5% too large in our tests."], "values": {"filled_shells": {"Mn 3d": {"electrons_per_atom": 5.5, "centre_eV": -3.14, "lower_mark_eV": -4.6, "upper_mark_eV": -1.2}, "Rh 4d": {"electrons_per_atom": 8.5, "centre_eV": -2.58, "lower_mark_eV": -4.6, "upper_mark_eV": -0.8}}, "states_at_the_fermi_level_per_eV_per_atom": 0.39, "mean_states_per_eV_per_atom_in_ranges_from_the_fermi_level": {"−1.5 to 0 eV": 0.96, "−0.3 to 0 eV": 0.63, "0 to 0.3 eV": 0.31, "0 to 1.5 eV": 0.68}, "shares_at_the_fermi_level_percent": {"Mn 3d": 41, "Rh 4d": 31, "the rest": 28}, "states_at_the_fermi_level_per_eV_per_atom_of_its_element": {"Mn 3d": 0.24, "Rh 4d": 0.36}}, "structure": {"cell": {"a": 5.421, "b": 3.821, "c": 8.118}, "sites": [["Mn", "4c", 0.1117, 0.25, 0.2627], ["Mn", "4c", 0.1354, 0.25, 0.9185], ["Rh", "4c", 0.1367, 0.25, 0.5883]], "relaxed_in": "r²SCAN", "starting_structure": "a calculated one from the Alexandria database"}, "ground_state": {"method": "r²SCAN", "program": "our DFT code", "energy_above_hull_meV_per_atom": 0, "magnetic_order": "antiferromagnetic"}, "notes_on_the_results": {"notes": ["Within 1.5 eV of the Fermi level the density of states, per eV and atom and averaged over about 0.1 eV, is highest (1.59) at the lower end of that range. Within 1.5 eV of the Fermi level it is lowest (0.27) at +0.35 eV."]}, "run_times": {"this_property": ["Our DFT code, r²SCAN single point with density of states (12 atoms, 315 k-points, 1,632-point k-mesh for the density of states, spin-polarised): 2.0 min on 16 vCPUs (AMD EPYC)."]}}